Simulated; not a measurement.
{"formula": "Tl2SrO4", "space_group": "Pnma", "property": "Bader charges", "method": {"name": "r²SCAN, with Bader's analysis of the density", "program": "our DFT code", "known_error": "In our tests on over 100 crystals, our DFT code's and VASP's mean charges of an element differed by 0.01 e in the median, and by about 0.3 e at most, in perchlorates, where our DFT code's match a calculation with all the electrons."}, "notes": ["A Bader charge is not an oxidation state: in a salt it's usually smaller, and in an alloy it also counts how the atoms share the space.", "Our own script averages the atoms' charges, and gives any maximum of the density on a bond between two like atoms of a non-metal or metalloid to those atoms.", "The values leave out spin–orbit coupling."], "caution": "The crystal's structure or ground state is in some doubt; see the notes after the results.", "structure": {"cell": {"a": 10.076, "b": 3.43, "c": 11.767}, "sites": [["Tl", "4c", 0.0769, 0.25, 0.3907], ["Tl", "4c", 0.0789, 0.25, 0.8917], ["Sr", "4c", 0.246, 0.25, 0.1514], ["O", "4c", 0.0864, 0.25, 0.5745], ["O", "4c", 0.2883, 0.25, 0.8211], ["O", "4c", 0.3748, 0.25, 0.5233], ["O", "4c", 0.4817, 0.25, 0.2795]], "relaxed_in": "r²SCAN", "starting_structure": "a measured one from the Crystallography Open Database"}, "values": {"mean_charges_e": {"Tl": 1.54, "Sr": 1.61, "O": -1.17}, "mean_basin_volumes_Å3": {"Tl": 15.9, "Sr": 16.0, "O": 13.5}}, "ground_state": {"method": "r²SCAN", "program": "our DFT code", "energy_above_hull_meV_per_atom": 0, "magnetic_order": "none"}, "notes_on_the_results": {"notes": ["The remaining notes are on the crystal's structure and ground state.", "Only estimates put some other structures of this formula higher, so one may still be lower. They rest partly on a stored DFT result in ABINIT's r²SCAN, shifted by a fit to the scale of our DFT code's r²SCAN, and partly on a structure that a learned potential relaxed, and DFT didn't.", "In r²SCAN, a gap as narrow as this crystal's is often half the real one, or less."]}, "run_times": {"this_property": ["Our DFT code, r²SCAN single point with Bader charges (28 atoms, 96 k-points): 18 s on 16 vCPUs (AMD EPYC)."]}}